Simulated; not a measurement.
{"formula": "YCu6Zn6", "space_group": "Immm", "property": "Bader charges", "method": {"name": "r²SCAN, with Bader's analysis of the density", "program": "our DFT code", "known_error": "In our tests on over 100 crystals, our DFT code's and VASP's mean charges of an element differed by 0.01 e in the median, and by about 0.3 e at most, in perchlorates, where our DFT code's match a calculation with all the electrons."}, "notes": ["Sites are numbered by element in the order of the structure's list, and are given only where an element's atoms differ by 0.05 e or more.", "A Bader charge is not an oxidation state: in a salt it's usually smaller, and in an alloy it also counts how the atoms share the space.", "Our own script averages the atoms' charges, and gives any maximum of the density on a bond between two like atoms of a non-metal or metalloid to those atoms.", "Electrons between the atoms, as in an electride, count as an atom's unless the density has a maximum there."], "values": {"mean_charges_e": {"Y": 1.71, "Cu": -0.29, "Zn": 0.0}, "charges_of_unlike_sites_e": {"Zn1": 0.03, "Zn2": 0.03, "Zn3": -0.06}, "mean_basin_volumes_Å3": {"Y": 15.0, "Cu": 13.4, "Zn": 14.2}}, "structure": {"cell": {"a": 4.855, "b": 8.561, "c": 8.687}, "sites": [["Y", "2a", 0, 0, 0], ["Cu", "4h", 0, 0.2757, 0.5], ["Cu", "8k", 0.25, 0.25, 0.25], ["Zn", "4g", 0, 0.3484, 0], ["Zn", "4i", 0, 0, 0.352], ["Zn", "4j", 0.5, 0, 0.2093]], "relaxed_in": "r²SCAN", "starting_structure": "a calculated one from the Alexandria database"}, "ground_state": {"method": "r²SCAN", "program": "our DFT code", "energy_above_hull_meV_per_atom": 20, "magnetic_order": "none"}, "run_times": {"this_property": ["Our DFT code, r²SCAN single point with Bader charges (13 atoms, 500 k-points): 19 s on 16 vCPUs (AMD EPYC)."]}}